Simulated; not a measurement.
{"formula": "Fr4I3Cl", "space_group": "Cmmm", "property": "refractive index and optical absorption", "method": {"name": "r²SCAN with spin–orbit coupling, by independent particles, with the shift that would give HSE06's gap without the coupling, and without excitons, local fields or phonons", "program": "dft", "known_error": "In our tests it missed 15 measured gaps of compounds of Tl, Pb or Bi by 0.4 eV on average, mostly too low, and eight refractive indices were 4% too high."}, "notes": ["Each transition is smeared by 0.1 eV, which limits how well an onset is placed.", "The onsets rest on HSE06's gap, which is too narrow in such halides, and leave out excitons, which lower a real edge and so take back part of that error. In our tests on five, that gap lay from 1.5 eV under the measured edge of absorption to 0.3 above it.", "The remaining notes are on the crystal's structure and ground state.", "Nearly all the compounds of Fr from which the hull is built are copies of like elements' compounds, so a missing competing phase is likelier than usual.", "The gap of a halide in r²SCAN+rVV10 is typically 25 to 35% too narrow, by our tests.", "With spin–orbit coupling a gap in r²SCAN+rVV10 is usually too narrow, so it needn't be nearer the real one than the gap without."], "values": {"refractive_index_at_long_wavelengths": 1.71, "electronic_permittivity": 2.91, "refractive_index_at_589_nm": 1.74, "refractive_index_at_589_nm_by_polarisation": {"along a": 1.75, "along b": 1.74, "along c": 1.74}, "birefringence_at_long_wavelengths": 0.004, "birefringence_at_589_nm": 0.004, "abbe_number": 27, "onset_of_direct_absorption_at_1_per_μm_eV": 4.31, "onset_above_band_gap_eV": 0.08, "onset_of_direct_absorption_at_10_per_μm_eV": 5.24, "direct_absorption_at_589_nm_per_μm": 0, "efficiency_of_an_ideal_solar_cell_0.5_μm_thick_by_direct_absorption_percent": 0.0}, "structure": {"cell": {"a": 10.821, "b": 15.281, "c": 5.397}, "sites": [["Fr", "4g", 0.2301, 0, 0], ["Fr", "4j", 0, 0.2385, 0.5], ["I", "2c", 0.5, 0, 0.5], ["I", "4e", 0.25, 0.25, 0], ["Cl", "2d", 0, 0, 0.5]], "relaxed_in": "r²SCAN+rVV10", "starting_structure": "a guess, made by putting other elements into another crystal's structure, with its cell estimated from like compounds, by learned potentials and a fit to DFT's volumes"}, "ground_state": {"method": "r²SCAN+rVV10", "program": "dft", "energy_above_hull_meV_per_atom": 70, "magnetic_order": "none"}, "notes_on_the_results": {"notes": ["Every transition is moved up by 0.43 eV, which without the coupling would make the least direct gap 4.50 eV, as in HSE06. The coupling narrows r²SCAN's least direct gap by 0.27 eV, to 3.79 eV, which the shift makes 4.22 eV. It narrows r²SCAN's band gap by 0.27 eV, and the same change turns the 4.50 eV in HSE06 into 4.22 eV.", "The polarisations' onsets lie close together: their spread, from where one reaches 1 per μm to where all do, is 0.05 eV.", "Up to 11 eV, the mean ε₂, smoothed by 0.1 eV, has peaks of 3.0 at 6.7 eV and 3.9 at 8.1 eV.", "Without the coupling, by the same functional and shift, absorption would reach 1 per μm at 4.60 eV, which is 0.10 eV above its band gap of 4.50 eV; the spread between polarisations would be 0.09 eV; the index at 589 nm would be 1.73; the Abbe number would be 28.6; a film's efficiency would be 0.0%."]}, "run_times": {"this_property": ["r²SCAN single point, 2 runs (8 atoms): 24 s (24 k-points) and 54 s (96 k-points) on 4 vCPUs (Intel Xeon).", "r²SCAN single point with band energies, 2 runs (8 atoms, 24 k-points): 16 s (bands at 4 k-points) and 51 s (bands at 48 k-points) on 4 vCPUs (Intel Xeon).", "HSE06 single point with band energies (8 atoms, 12 k-points, bands at 3 k-points): 8 s on 16 vCPUs (AMD EPYC).", "r²SCAN+SOC single point with band energies (8 atoms, 24 k-points, with a search for the band edges over many further k-points): 4.9 min on 16 vCPUs (Intel Xeon).", "r²SCAN+SOC single point with independent-particle optics (8 atoms, 54 k-points, 1,458-point k-mesh for the optics, 144 empty bands): 64 min on 32 vCPUs (Intel Xeon).", "r²SCAN single point with independent-particle optics (8 atoms, 54 k-points, 1,458-point k-mesh for the optics, 72 empty bands): 3.5 min on 16 vCPUs (Intel Xeon).", "r²SCAN single point with independent-particle optics (8 atoms, 48 k-points, 72 empty bands, k·p interpolation between the k-points): 11 min on 4 vCPUs (Intel Xeon).", "Together these used 37 vCPU-hours."]}}